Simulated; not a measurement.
{"formula": "Ni2Pd2Zn3", "space_group": "R-3m", "property": "optical response and colour of a metal", "method": {"name": "r²SCAN", "program": "dft", "known_error": "In our tests on 21 metals, its reflectance near 633 nm missed the measured one by 4 percentage points in the median, but by 19 to 28 in copper, TiN and AuAl₂, and in an earlier test by 38 in VN."}, "notes": ["The spectrum is that of independent particles, without local fields or spin–orbit coupling. The free electrons' damping isn't calculated, but taken as 0.1 eV. The transitions between bands are smeared by 0.1 eV, and their lifetimes, which would smooth peaks and dips, are left out.", "A reflectance is a flat surface's at normal incidence, and the colour is that of its mirror reflection in daylight. They and ε are means over polarisations. The film is free-standing and has that mean ε, and the sunlight is AM1.5G. The sphere is far smaller than the wavelength, and a value for a range is a mean over photon energy.", "The lowest plasmon is taken as the first energy at which ε₁ rises through zero with an ε₂ under 2, or under 5 if that zero is sharp. The strongest peak of energy loss can lie far higher. Over 8 eV ε₁ often grazes zero, so the plasmon can be many eV wide, and another zero could have counted. Its energy hasn't been tested against measurement."], "structure": {"cell": {"a": 4.141, "c": 18.122}, "sites": [["Ni", "6c", 0, 0, 0.139], ["Pd", "6c", 0, 0, 0.2836], ["Zn", "3a", 0, 0, 0], ["Zn", "6c", 0, 0, 0.433]], "relaxed_in": "r²SCAN", "starting_structure": "a calculated one from the Alexandria database"}, "values": {"unscreened_plasma_energy_of_free_electrons_eV": 5.19, "least_unscreened_plasma_energy_over_polarisations_eV": 4.96, "polarisation_of_plasmon_and_onset": "none, as they are those of the mean ε", "lowest_plasmon_eV": 12.49, "interband_onset_eV": null, "reflectance_percent": {"450 nm": 50, "550 nm": 54, "633 nm": 62, "650 nm": 62}, "permittivity_at_633_nm": {"ε1": -7.9, "ε2": 17}, "interband_ε2": {"0.5 eV": 57, "0.75 eV": 41, "1 eV": 35, "1.25 eV": 25, "1.5 eV": 22, "2 eV": 15, "3 eV": 10, "5 eV": 5.8}, "plasmonic_quality_−ε1/ε2_at_633_nm": 0.48, "colour_CIELAB": {"L*": 80, "a*": 2, "b*": 6, "C*": 6}, "sunlight_absorbed_by_an_opaque_piece_percent": 36, "daylight_through_a_10_nm_film_percent": 29, "width_of_hyperbolic_range_eV": 0.0, "absorption_of_a_small_sphere_in_water_um2_per_um3": {"400 to 700 nm": 21, "700 to 1350 nm": 5.2}, "mean_interband_ε2_from_800_to_2500_nm": 34}, "ground_state": {"method": "r²SCAN", "program": "dft", "energy_above_hull_meV_per_atom": 103, "magnetic_order": "none"}, "notes_on_the_results": {"notes": ["The free electrons' plasma energy is 5.19 eV (5.3 across c and 5.0 along c). The mean ε₁ first rises through zero at 4.97 eV, but with an ε₂ of 5.8 that is too damped to count as a plasmon. The lowest zero that is sharp, or has little loss, is the plasmon at 12.49 eV.", "The mean ε₂ of the transitions between bands is already over 1 at 0.3 eV, the lowest energy that is looked at, so no onset is given. A clear window, in which it stays under 1 just above the plasmon, is looked for only where the plasmon lies under 5 eV.", "At 633 nm, depending on the polarisation, it reflects 63% across c and 59% along c, a contrast of 4 points.", "The absorption of a small sphere of it in water has no strong, clear peak between 0.5 and 5 eV, but rises to 67 μm² per μm³ by 5 eV. The sphere's plasmon needs ε₁ near −3.5 and a small ε₂.", "From 4.34 eV to 5.42 eV, ε₁ is negative for one polarisation and positive for another, and that is the widest of several such stretches. But to count as hyperbolic it has to be larger in size than ε₂ in both, and no such range is 0.05 eV wide. Within that stretch it comes nearest at 4.76 eV, where ε is −0.84 + 5.9i across c and 0.95 + 6.5i along c.", "The remaining notes are on the crystal's structure and ground state.", "The crystal's relaxation began in space group C2/m with 7 atoms in the primitive cell, and ended within 0.03 Å of the higher symmetry of space group R-3m."]}, "run_times": {"this_property": ["r²SCAN single point with independent-particle optics (7 atoms, 726 k-points, 105 bands, k·p interpolation between the k-points): 3.2 min on 4 vCPUs (AMD EPYC)."]}}